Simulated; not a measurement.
{"formula": "CsReOF6", "space_group": "P2_1/c", "property": "large polarons", "method": {"name": "r²SCAN, by Fröhlich's model and Feynman's solution of it, from the band masses, the Born charges and the vibrations at Γ", "program": "dft", "known_error": "In our tests on six simple semiconductors and halides, the electrons' coupling lay within 20% of the value that follows from measurements in five (listed by Devreese, arXiv:cond-mat/0004497) and was half of it in CuCl (whose measured phonon we took from memory), and holes, edges of d or f bands and compounds of Pb, Bi or Po weren't tested."}, "notes": ["Spin–orbit coupling is left out. Where an edge is made of the levels of Re, other than s levels, it can change that carrier's mass severalfold, and the other values change with the mass.", "The remaining notes are on the crystal's structure and ground state.", "The gap of a halide in r²SCAN is typically 25 to 35% too narrow, by our tests.", "With spin–orbit coupling a gap in r²SCAN is usually too narrow, so it needn't be nearer the real one than the gap without."], "caution": "Some of these results are doubtful; see the notes after them.", "structure": {"cell": {"a": 8, "b": 7.17, "c": 10.706, "beta": 92.62}, "sites": [["Cs", "4e", 0.2134, 0.2325, 0.496], ["Re", "4e", 0.2809, 0.7069, 0.7464], ["O", "4e", 0.4195, 0.7335, 0.6349], ["F", "4e", 0.1095, 0.6123, 0.6328], ["F", "4e", 0.1239, 0.6673, 0.8754], ["F", "4e", 0.1435, 0.5901, 0.1915], ["F", "4e", 0.2949, 0.0606, 0.2437], ["F", "4e", 0.3502, 0.579, 0.3393], ["F", "4e", 0.4456, 0.6299, 0.87]], "relaxed_in": "r²SCAN", "starting_structure": "a calculated one from the Materials Project"}, "values": {"electron_frohlich_coupling": null, "electron_polaron_binding_meV": null, "electron_polaron_mass_m_e": null, "hole_frohlich_coupling": null, "hole_polaron_binding_meV": null, "hole_polaron_mass_m_e": null, "mean_longitudinal_polar_phonon_meV": null}, "ground_state": {"method": "r²SCAN", "program": "dft", "energy_above_hull_meV_per_atom": 0, "magnetic_order": "none"}, "notes_on_the_results": {"notes": ["A polar vibration is so soft that the coupling depends on small errors in the forces. The lowest polar one lies at 25 cm⁻¹, and its kinetic energy is 68% F and 28% Re. Adding (2.5 meV)² to the square of each vibration's energy changes the coupling by more than our limit of 8%.", "ε∞ is 2.34 and ε₀ is 6.08, and 1/ε∞ − 1/ε₀, as a mean over directions, is 0.261. The longitudinal polar modes that screen most lie between 5 and 79 meV. One mean stands for them only roughly. Of all this, only ε∞ counts as a value.", "Electrons, at Γ: their bands are flat in some direction, so they have no mass, and the model doesn't apply.", "Holes, at Γ: their bands are flat in some direction, so they have no mass, and the model doesn't apply.", "The remaining notes are on the crystal's structure and ground state.", "The crystal's relaxation moved far from the starting structure.", "The ground state's band edges weren't searched for again with spin–orbit coupling, so its gap with that may be too wide."]}, "run_times": {"this_property": ["r²SCAN DFPT Γ-point phonons, permittivity and Born charges with their ground state (36 atoms, 18 k-points, further k-points of its own for the field's response): 2.6 min on 16 vCPUs (Intel Xeon).", "r²SCAN single point with band energies, 5 runs (36 atoms, 18 k-points): from 8 s (bands at 10 k-points) to 52 s (bands at 105 k-points) on 16 vCPUs (Intel Xeon), summing to 1.8 min.", "Together these used 71 vCPU-minutes."]}}